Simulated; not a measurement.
{"formula": "Na2Np2HfS6", "space_group": "C2/m", "property": "effective masses", "method": {"name": "r²SCAN without spin–orbit coupling or phonons, as the bare bands' conductivity masses, averaged over each edge's carriers at 300 K", "program": "The DFT code and BoltzTraP2 26.3.1", "known_error": "We have no test on magnets or on f bands, whose masses depend strongly on the functional."}, "notes": ["A carrier's mass is the harmonic mean over directions.", "The distance to the next band is the least at one k-point, among the states within 0.1 eV of the edge.", "A density-of-states mass is that of one band with both spins which would hold as many carriers.", "The moments are held in their order, which a real crystal may have lost at 300 K. Another order, even of nearly the same energy, can halve or double a heavy mass.", "Values are capped at 50 mₑ. A heavier mass is only rough, and the interpolation's noise can make it far too light.", "In reality an actinide's 5f bands are much changed by spin–orbit coupling and by correlation, which are left out, so the figures for any edge that is made of them are only a rough guide.", "Coordinates of k are in the reciprocal axes of the conventional cell.", "The remaining notes are on the crystal's structure and ground state.", "A partly filled 5f shell has several states in r²SCAN, and a calculation can end in one that is up to 0.1 eV per atom above the lowest, with another gap and another ranking of the magnetic orders.", "The ground state's moments on neptunium are the spins alone, without the orbital moments that spin–orbit coupling brings. The real moments on neptunium, and their order, may be quite different, or they may vanish.", "r²SCAN puts the filled 5f levels of neptunium too high and the empty ones too low, so the real gap may be much wider than r²SCAN's.", "The ground state's two gaps alone don't show whether spin–orbit coupling has inverted the bands.", "With spin–orbit coupling a gap in r²SCAN is usually too narrow, unless the bands are inverted, so it needn't be nearer the real one than the gap without.", "r²SCAN can choose the wrong magnetic order, or give one to a crystal that really has none."], "caution": "Some of these results are doubtful; see the notes after them.", "structure": {"cell": {"a": 6.944, "b": 11.815, "c": 7.015, "beta": 108.91}, "sites": [["Na", "4g", 0, 0.1685, 0], ["Np", "4h", 0, 0.3351, 0.5], ["Hf", "2c", 0, 0, 0.5], ["S", "4i", 0.2294, 0, 0.2791], ["S", "8j", 0.2267, 0.1563, 0.7204]], "relaxed_in": "r²SCAN", "starting_structure": "a calculated one from the Alexandria database"}, "values": {"electron_mass_mₑ": 0.49, "electron_masses_by_direction_mₑ": {"along b": 0.34, "along a": 0.42, "normal to the ab plane": 1.4}, "electron_density_of_states_mass_mₑ": 0.71, "effective_density_of_conduction_states_at_300_K_per_cm3": 1.5e+19, "conduction_bottom_at": "zone-boundary point k = (0, 1, 0)", "distance_to_the_next_conduction_band_of_its_spin_eV": 0.22, "distance_to_the_conduction_bottom_of_the_other_spin_eV": 0.33, "hole_mass_mₑ": 1.1, "hole_masses_by_direction_mₑ": {"along b": 0.71, "along a": 0.72, "normal to the ab plane": "over 50"}, "hole_density_of_states_mass_mₑ": 1.6, "effective_density_of_valence_states_at_300_K_per_cm3": 5.1e+19, "valence_top_at": "Γ", "distance_to_the_next_valence_band_of_its_spin_eV": 0.0, "distance_to_the_valence_top_of_the_other_spin_eV": 2.02}, "ground_state": {"method": "r²SCAN", "program": "dft", "energy_above_hull_meV_per_atom": 43, "magnetic_order": "ferromagnetic"}, "notes_on_the_results": {"notes": ["Spin–orbit coupling, which is left out, takes much of r²SCAN's gap, so the real masses may be far from these, and even several times lighter.", "Holes, whose edge lies at Γ: 0.71 mₑ along b, 0.72 along a and 55 normal to the ab plane, with a harmonic mean of 1.06. Their density-of-states mass, that of one band with both spins which would hold as many carriers as all their valleys do, is 1.61 mₑ. At the edge's own wavevector, the next band of its spin lies 0.02 eV lower. Among the states within 0.1 eV of the edge, that vertical distance falls to zero. The other spin's edge lies about 2.02 eV lower.", "The gap of these bands, 0.57 eV, is well under HSE06's, 1.30, so their edges may be other states than the real ones, or have other shapes."]}, "run_times": {"this_property": ["r²SCAN single point with band energies, 6 runs (11 atoms, 180 k-points, spin-polarised): from 48 s (bands at 134 k-points) to 84 s (bands at 64 k-points) on 16 vCPUs, summing to 5.9 min.", "BoltzTraP2, band interpolation and Boltzmann transport (11 atoms, 6 bands, 714 irreducible k-points): 50 s on 4 vCPUs (AMD EPYC).", "Together these used 97 vCPU-minutes."]}}